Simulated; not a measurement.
{"formula": "C9H7NO4Zn", "space_group": "C2/c", "property": "electric field gradients and quadrupole couplings", "method": {"name": "r²SCAN+rVV10", "program": "dft", "known_error": "In our tests on 74 crystals, 83 quadrupole couplings of various elements lay typically 10% from the measured ones, and within 25% four times in five, though small ones can be far off."}, "notes": ["The gradients are for atoms at rest. Vzz is the tensor's principal value of largest size. A coupling is the size of eQVzz/h, for the isotope's tabulated quadrupole moment Q (Stone, IAEA, INDC(NDS)-0833, 2021). A site's number counts its element's sites in the structure's order.", "Our tests had no ²H, and no ¹⁴N in a molecule. Where water or a CH₃, NH₃ or NH₄ group turns, a measured coupling is an average, and can be far smaller.", "The remaining notes are on the crystal's structure and ground state.", "The gap in r²SCAN+rVV10 is typically 20 to 30% too narrow, by our tests."], "caution": "Some of these results are doubtful; see the notes after them.", "structure": {"cell": {"a": 8.498, "b": 13.953, "c": 7.169, "beta": 112.53}, "sites": [["N", "4e", 0, 0.2316, 0.25], ["H", "4e", 0, 0.5061, 0.25], ["H", "8f", 0.1311, 0.2361, 0.8008], ["H", "8f", 0.1512, 0.3185, 0.6243], ["H", "8f", 0.2265, 0.165, 0.118], ["Zn", "4e", 0, 0.0846, 0.25], ["C", "4e", 0, 0.4284, 0.25], ["C", "8f", 0.1385, 0.2787, 0.2503], ["C", "8f", 0.1448, 0.3789, 0.2606], ["C", "8f", 0.1943, 0.0663, 0.7025], ["C", "8f", 0.2208, 0.2805, 0.7653], ["O", "8f", 0.0584, 0.097, 0.5719], ["O", "8f", 0.2093, 0.01, 0.304]], "relaxed_in": "r²SCAN+rVV10", "starting_structure": "a measured one from the Crystallography Open Database"}, "values": {"sites": {"N": {"Vzz_1e21_V_per_m2": -5.61, "asymmetry": 0.17, "Vzz_axis": "along b", "isotope": "14N", "quadrupole_coupling_size_MHz": 2.77, "highest_NQR_line_MHz": 2.2}, "H1": {"Vzz_1e21_V_per_m2": 2.84, "asymmetry": 0.04, "isotope": "2H", "quadrupole_coupling_size_MHz": 0.196, "highest_NQR_line_MHz": 0.149}, "H2": {"Vzz_1e21_V_per_m2": 2.83, "asymmetry": 0.05, "isotope": "2H", "quadrupole_coupling_size_MHz": 0.196, "highest_NQR_line_MHz": 0.149}, "H3": {"Vzz_1e21_V_per_m2": 2.79, "asymmetry": 0.04, "isotope": "2H", "quadrupole_coupling_size_MHz": 0.193, "highest_NQR_line_MHz": 0.147}, "H4": {"Vzz_1e21_V_per_m2": 2.73, "asymmetry": 0.04, "isotope": "2H", "quadrupole_coupling_size_MHz": 0.188, "highest_NQR_line_MHz": 0.143}, "Zn": {"Vzz_1e21_V_per_m2": 5.03, "asymmetry": 0.63, "isotope": "67Zn", "quadrupole_coupling_size_MHz": 14.8, "highest_NQR_line_MHz": 4.17}, "C1": {"Vzz_1e21_V_per_m2": 4.07, "asymmetry": 0.03}, "C2": {"Vzz_1e21_V_per_m2": 3.07, "asymmetry": 0.75}, "C3": {"Vzz_1e21_V_per_m2": 2.16, "asymmetry": 0.35}, "C4": {"Vzz_1e21_V_per_m2": 3.6, "asymmetry": 0.28}, "C5": {"Vzz_1e21_V_per_m2": 1.13, "asymmetry": 0.49}, "O1": {"Vzz_1e21_V_per_m2": -14.5, "asymmetry": 0.43, "isotope": "17O", "quadrupole_coupling_size_MHz": 8.97, "highest_NQR_line_MHz": 2.6}, "O2": {"Vzz_1e21_V_per_m2": -10.1, "asymmetry": 0.98, "isotope": "17O", "quadrupole_coupling_size_MHz": 6.26, "highest_NQR_line_MHz": 1.66}}}, "ground_state": {"method": "r²SCAN+rVV10", "program": "dft", "energy_above_hull_meV_per_atom": 161, "magnetic_order": "none"}, "notes_on_the_results": {"notes": ["By Löwdin's projections, N's p orbital along the axis of Vzz holds 1.57 electrons, and the two across it 1.22 each on average. These counts move charge from anions to cations, so they compare only between sites with like neighbours, and to about 0.03 electron. In our tests such counts followed large changes of a gradient, but not always those of about 10%.", "Where the asymmetry is near 1, Vzz's sign and axis say little."]}, "run_times": {"this_property": ["r²SCAN+rVV10 single point with electric field gradients (44 atoms, 120 k-points): 15 s on 16 vCPUs (AMD EPYC).", "r²SCAN+rVV10 single point (44 atoms, 120 k-points): 21 s on 16 vCPUs (AMD EPYC).", "Together these used 9.6 vCPU-minutes."]}}